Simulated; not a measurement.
{"formula": "LaZn2", "space_group": "Imma", "property": "phonon-limited electrical resistivity", "method": {"name": "Harmonic phonons and their coupling to the electrons by linear response in r²SCAN, without spin–orbit coupling, and then the Boltzmann equation, whose result our own script scales to the converged plasma energy", "program": "dft", "known_error": "In our tests it gave 0.35 to 1.6 times the measured resistivities of 37 compounds, and typically 0.85 times."}, "notes": ["The mesh of phonons stands for a supercell 12 Å wide. The electrons' smearing of 0.4 eV, with which the phonons were calculated, can hide a weak charge-density wave. For the sums over the Fermi surface, the phonons and their coupling were interpolated onto a much denser mesh.", "The resistivity that is given without an axis is the inverse of the conductivity's mean over directions, the mean free path is a mean too, and the plasma energy a root mean square.", "In our tests on 20 superconductors, λ in r²SCAN was typically 1.5 times the value inferred from experiment."], "caution": "Some of these results are doubtful; see the notes after them.", "structure": {"cell": {"a": 4.67, "b": 7.611, "c": 7.466}, "sites": [["La", "4e", 0, 0.25, 0.0425], ["Zn", "8h", 0, 0.0632, 0.6636]], "relaxed_in": "r²SCAN", "starting_structure": "a calculated one from the Materials Project"}, "values": {"resistivity_300K_microohm_cm": 83, "resistivity_by_axis_300K_microohm_cm": {"a": 80, "b": 85, "c": 83}, "resistivity_rise_300K_percent_per_K": 0.34, "resistivity_77K_microohm_cm": 18, "resistivity_of_8nm_wire_along_best_of_three_axes_300K_microohm_cm": 94, "current_weighted_mean_free_path_300K_nm": 2.0, "drude_lifetime_300K_fs": 4.3, "electronic_thermal_conductivity_by_wiedemann_franz_300K_W_per_m_K": 8.9, "plasma_energy_eV": 3.7, "plasma_energy_by_axis_eV": {"a": 3.8, "b": 3.7, "c": 3.6}, "root_mean_square_fermi_speed_1e6_m_per_s": 0.35, "states_of_both_spins_at_fermi_level_per_eV_per_atom": 0.93, "electron_phonon_coupling_lambda": 0.99, "transport_electron_phonon_coupling": 1.01, "phonon_energy_below_which_half_of_the_transport_coupling_lies_meV": 9.2, "phonon_energy_below_which_half_of_the_resistivity_at_77K_lies_meV": 8.5}, "ground_state": {"method": "r²SCAN", "program": "dft", "energy_above_hull_meV_per_atom": 0, "magnetic_order": "none"}, "notes_on_the_results": {"notes": ["The density of states is averaged over much less than 0.1 eV, and a mean over that range differs from it.", "In μΩ cm, the resistivity is 1207 times the transport coupling, λ_tr, over the square of the plasma energy in eV, times 0.99 for how fully 300 K excites the phonons, and times 0.94 for the rest: the current favours the states that scatter least, and the bands change within kT of the Fermi level. The rise with temperature and the value at 77 K are by Ziman's formula, which at 77 K lay 10 to 80% above the full Boltzmann equation in our tests.", "The mean free path is so short that a real crystal's resistivity would begin to saturate, below the value given. The wire is a square one along a, the best of three directions at right angles, whose walls scatter every electron diffusely. Wires in other directions may differ: in our two tests on cubic metals, they gave up to 7% more in NiAl, and about twice as much in ReO₃.", "The mean free path isn't scaled to the converged plasma energy, and its convergence with the mesh for the Fermi surface wasn't checked. With an eighth of the points on the mesh for the Fermi surface, the resistivity comes out 6% lower, and changes by up to 6% along single directions, and the wire's differs by 2%. That is usually mostly the coarser mesh's own error, and no error bar. The full mesh's density of states is within 3% of the converged one. The phonons' own mesh wasn't refined. At q = (0, 0.5, 0.5) and q = (0.5, 0.5, 0) in the reciprocal axes of the cell that is given, where a distortion would double the primitive cell, the phonons are merely interpolated, so an instability there could be missed.", "The remaining notes are on the crystal's structure and ground state.", "Learned potentials relaxed some other structures of this formula and put them higher, and DFT didn't calculate them, so one may still be lower."]}, "run_times": {"this_property": ["r²SCAN single point, 2 runs (6 atoms): 6 s (75 k-points) and 14 s (768 k-points) on 4 vCPUs (AMD EPYC).", "r²SCAN relaxation (6 atoms, 288 k-points, 2 steps): 9 s on 4 vCPUs (AMD EPYC).", "r²SCAN DFPT electron–phonon coupling with its ground state, Boltzmann resistivity and Eliashberg equations (6 atoms, 432 k-points, 16-point q-mesh, 8,192-point fine k- and q-mesh): 79 min on 60 vCPUs (AMD EPYC).", "Together these used 79 vCPU-hours."]}}